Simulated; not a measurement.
{"property": "formation energy and charge levels of a defect in a 2D semiconductor or insulator", "host": "monolayer MoTe₂ (2H)", "formula": "MoTe2", "defect": "Zn on a site of Mo beside O on a site of Te", "symbol": "Zn_Mo–O_Te", "series": ["Atoms on a site of Mo, beside O on a site of Te, in monolayer MoTe₂, with what is put in changing", "Monolayers with Zn on the site of a cation beside O on the site of an anion, with the host changing"], "method": "Plane-wave PAW DFT in our DFT code, on a free-standing monolayer that repeats only in its plane, with no symmetry and no vibrations. r²SCAN+rVV10 made 96 rough relaxations in a cell of 36 sites at one k-point, from different sites, remade bonds, random moves and net spins, and from the lowest neutral shapes among 120 relaxations in a learned potential. The search had no starts from the learned potential PET-MAD. In 3,051 other cases its starts gave a neutral form over 0.1 eV (4% of a typical gap) below the other first starts' in 1.0%, and such a form of another defect in 2.4%. That test covered only neutral states. r²SCAN+rVV10 relaxed the lowest few at each charge in the main cell of 108 sites at Γ, and HSE06, which has no dispersion here, relaxed the lowest few of those, and each charge's shape at the next. r²SCAN+rVV10 also tried HSE06's lowest. rev-vdW-DF2 relaxed only r²SCAN+rVV10's lowest, or failing that HSE06's. Each of these three functionals has its own lattice, which is held. Forces were brought under 0.025 eV/Å. The charges from −2 to +2 were tried. The screened hybrid is a single point on HSE06's structure. It is r²SCAN with a share of exact exchange that follows the sheet's calculated screening, from 5% at short range to 100% at long range. Spin–orbit coupling is only in the values that name it, which are single points with any moment along the normal. Each listed charge's lowest state in the main cell was tested by our DFT code's search for lower electronic states. A charged cell is corrected to a lone defect by our own form of the dielectric-slab correction (after Komsa and others, Phys. Rev. X 4, 031044), with r²SCAN+rVV10's static polarisabilities and the far atoms' potentials.", "lab_check_and_known_error": "This kind missed its lab check for levels, sites and ionisation energies, and passed it for the type of doping. The levels were measured by tunnelling in Mo and W dichalcogenides on substrates, while these sheets are free, and are themselves uncertain by 0.1 to 0.35 eV. With spin–orbit shifts added, HSE06's one-electron levels missed 21 measured depths by 0.30 eV on average (14% of the gap, against a mark of 10%), mostly by being shallower, and ordered 87% of clearly different pairs rightly. Its charge transition levels missed 12 by 0.29 eV (15%), the screened hybrid's by 0.27 (14%), and both ordered only 55% rightly. HSE06 had the measured type of doping in 24 of 26 cases, and the site, shape or spin in 10 of 14, some of them measured on thicker crystals, and two hosts' ionisation energies missed by 3% on average. Before doubtful measurements were set aside those were 25 of 29, 10 of 15 and, for three hosts, 6%. No formation energy was checked against a measurement. In r²SCAN+rVV10, and mostly in Mo and W dichalcogenides, a cell about twice as large moved formation energies and levels by 0.02 eV on average (under 1% of the mean energy or gap), though a shallow carrier's can move by 0.2. In that functional VASP repeated 49 formation energies to 0.02 eV on average (0.7% of their mean size), and 99 levels to under 0.01 eV (0.3% of the gap). In 59 cases from across this kind, a search with three times the starts found an HSE06 state that was over 0.1 eV lower (4% of a typical gap) at 10 of 195 charges, by up to 0.85 eV, though at none in a Mo or W dichalcogenide.", "definitions": "A defect counts as named while its guests stay near their sites and no other atom leaves its own by most of a bond. Other defects of the same atoms, such as swaps, weren't searched in full. Charge transition levels are thermodynamic, between the lowest shapes and spins found at each charge, and include the weakly screened energy of charging a sheet in vacuum. Of the band gaps, only the screened hybrid's and G₀W₀'s have that energy too, so a level just beyond another method's edge (a negative depth) can be inside a free sheet's gap. The screened hybrid's depths can be a few tenths of an eV too large, as its gap is mostly wider than G₀W₀'s and lacks spin–orbit coupling. A substrate or a dielectric would narrow the gap, and make donors and acceptors shallower. A carrier spreads over the cell if its mean weight on the outer half of the atoms is over 60% of that on all. A charge that is only such a carrier isn't counted, and a method that doesn't hold a charge has no value for its levels. A defect that is positive at mid-gap acts as a donor, and one that is negative as an acceptor, while a neutral one may still be a deep trap. There two charges are given where a level lies within 0.1 eV, and a neutral defect's spread carrier counts as given up. The screening length is 2π times the in-plane polarisability. One-electron levels are Kohn–Sham eigenvalues above that method's valence band, aligned by the far atoms with no charge correction. They're among the ten bands on either side of the last filled one, less those that spread over the cell. Without spin or spin–orbit coupling each holds two electrons. HSE06's solid reservoirs have r²SCAN+rVV10's cells, which are scaled to its own minimum unless they hold layers, chains or molecules. In a limit that is rich in one of the host's elements, the monolayer sets the other's, and no further compound is considered. A method in which the monolayer is unstable against its elements has no such limits. Heights count from the bent sheet, and nearest atoms are in Å from the defect's middle, with z along the normal. Moments are Hirshfeld's. A small v is a vacancy.", "notes": ["Zn_Mo–O_Te(0) has another spin within 0.05 eV in HSE06, so its spin is undecided.", "Zn_Mo–O_Te(-1) is counted, in r²SCAN+rVV10 and the runs that start from it, with another shape. There: One Zn lies 0.70 Å along the normal and 0.38 Å sideways from a site of Mo, with 1 O at 1.97 Å, 3 Te at 2.62, 2.64 and 2.71 Å and 1 Mo at 3.26 Å. From it, that site's other neighbours are 2 Te at 3.57 and 3.63 Å. One O lies 0.96 Å inwards and 0.18 Å sideways from a site of Te, with 1 Zn at 1.97 Å and 2 Mo at 2.01 and 2.05 Å. The two sites are 2.72 Å apart. Of the host's atoms, these have drawn together: Mo–Mo from 3.54 to 3.13 Å. The sheet bends by 0.2 Å across the cell. The Zn and the O are 1.98 Å apart.", "Zn_Mo–O_Te(-1) has another spin within 0.05 eV in HSE06, so its spin is undecided.", "Zn_Mo–O_Te(-1) has opposed moments in HSE06, which favours them, so it may be a broken-symmetry stand-in for the true spin state. Its largest moment is 0.7 μB there, and 0.6 in r²SCAN+rVV10.", "Zn_Mo–O_Te(-2) has another spin within 0.05 eV in HSE06, so its spin is undecided.", "Zn_Mo–O_Te(-2) has opposed moments in HSE06, which favours them, so it may be a broken-symmetry stand-in for the true spin state. Its largest moment is 0.8 μB there, and 0.7 in r²SCAN+rVV10.", "In HSE06 the level to the charge +2 lies well inside the valence band, and isn't listed.", "In HSE06 the charge +1 is stable over less than 0.15 eV, which is within the method's error."], "host_values": {"lattice_constants_Å": {"HSE06": [3.512], "r²SCAN+rVV10": [3.54], "rev-vdW-DF2": [3.538]}, "bonds_in_HSE06_Å": {"Mo–Te": [2.7]}, "band_gap_eV": {"HSE06": 1.57, "screened hybrid": 1.9, "r²SCAN+rVV10": 1.17, "rev-vdW-DF2": 1.11, "r²SCAN+rVV10 with spin–orbit coupling": 1.04, "G₀W₀ from r²SCAN, on HSE06's structure": 1.67}, "valence_band_from_the_vacuum_eV": {"HSE06": -5.22, "screened hybrid": -5.4, "r²SCAN+rVV10": -5.08, "rev-vdW-DF2": -5.08, "r²SCAN+rVV10 with spin–orbit coupling": -4.95}, "static_screening_length_in_r²SCAN+rVV10_Å": 67.6, "carriers_trapped_by_the_perfect_sheet": {"about": "In the same cells and methods, the sheet with no defect was searched for a pair of holes or of electrons that traps itself, from joined atoms and broken bonds, and in HSE06 for a single carrier, from a few distortions. A positive depth means that they are lower trapped than in the band, and a negative one that the state is metastable. No barrier to trapping was calculated, and none of this was checked against a measurement.", "states": [{"carriers": "an electron", "structure_in_HSE06": "No bond is made or broken. The largest moment is 0.78 μB, on Mo.", "transition": "(0/-1)", "below_the_conduction_band_eV": {"HSE06": -0.06, "screened hybrid": 0.02}}, {"carriers": "two electrons", "structure_in_HSE06": "No bond is made or broken. The largest moment is 0.80 μB, on Mo.", "transition": "(0/-2)", "below_the_conduction_band_eV": {"HSE06": -0.33, "screened hybrid": -0.24}}]}, "formation_energy_eV_per_formula_unit": {"HSE06": -1.0, "r²SCAN+rVV10": -0.66, "rev-vdW-DF2": -0.53}}, "formation_energy_when_neutral_eV": {"from hcp Zn, O₂ gas, bcc Mo and solid Te (P3_121)": {"HSE06": 1.61, "r²SCAN+rVV10": 1.04, "rev-vdW-DF2": 1.07}, "on the two limits": "They are lower bounds, since a guest's own compounds with the host's elements may form first, which can raise them by several eV.", "Mo-rich, with Zn from hcp Zn and O from O₂ gas": {"HSE06": 1.11, "r²SCAN+rVV10": 0.71, "rev-vdW-DF2": 0.8}, "Te-rich, with Zn from hcp Zn and O from O₂ gas": {"HSE06": 0.61, "r²SCAN+rVV10": 0.38, "rev-vdW-DF2": 0.53}}, "energy_to_part_it_into_its_two_neutral_defects_eV": {"HSE06": 0.33, "r²SCAN+rVV10": 0.29, "rev-vdW-DF2": 0.26}, "charge_with_the_Fermi_level_at_mid_gap": {"HSE06": "0 or -1", "screened hybrid": "0 or -1", "r²SCAN+rVV10": "0 or -1", "rev-vdW-DF2": "0 or -1"}, "charges_stable_within_the_gap": {"HSE06": [1, 0, -1, -2], "screened hybrid": [1, 0, -1, -2]}, "charge_transition_levels": [{"transition": "(+1/0)", "from_the_vacuum_eV": {"HSE06": -5.14, "screened hybrid": -5.14, "r²SCAN+rVV10": -5.15, "rev-vdW-DF2": -5.11, "r²SCAN+rVV10 with spin–orbit coupling": -5.12}, "above_the_valence_band_eV": {"HSE06": 0.07, "screened hybrid": 0.26, "r²SCAN+rVV10": -0.08, "rev-vdW-DF2": -0.03, "r²SCAN+rVV10 with spin–orbit coupling": -0.18}, "below_the_conduction_band_eV": {"HSE06": 1.5, "screened hybrid": 1.64, "r²SCAN+rVV10": 1.25, "rev-vdW-DF2": 1.14, "r²SCAN+rVV10 with spin–orbit coupling": 1.21}}, {"transition": "(0/-1)", "caution": "Some of these results are doubtful; see the notes after them.", "from_the_vacuum_eV": {"HSE06": -4.42, "screened hybrid": -4.37, "r²SCAN+rVV10": -4.44, "rev-vdW-DF2": -4.47, "r²SCAN+rVV10 with spin–orbit coupling": -4.42}, "above_the_valence_band_eV": {"HSE06": 0.8, "screened hybrid": 1.03, "r²SCAN+rVV10": 0.64, "rev-vdW-DF2": 0.61, "r²SCAN+rVV10 with spin–orbit coupling": 0.53}, "below_the_conduction_band_eV": {"HSE06": 0.77, "screened hybrid": 0.87, "r²SCAN+rVV10": 0.53, "rev-vdW-DF2": 0.5, "r²SCAN+rVV10 with spin–orbit coupling": 0.51}, "notes_on_the_results": {"caution": ["At the charge -1, r²SCAN+rVV10 has another shape or spin than HSE06, and rev-vdW-DF2 starts from that."]}}, {"transition": "(-1/-2)", "caution": "Some of these results are doubtful; see the notes after them.", "from_the_vacuum_eV": {"HSE06": -3.81, "screened hybrid": -3.78, "r²SCAN+rVV10": -3.78, "rev-vdW-DF2": -3.8, "r²SCAN+rVV10 with spin–orbit coupling": -3.76}, "above_the_valence_band_eV": {"HSE06": 1.41, "screened hybrid": 1.62, "r²SCAN+rVV10": 1.3, "rev-vdW-DF2": 1.28, "r²SCAN+rVV10 with spin–orbit coupling": 1.19}, "below_the_conduction_band_eV": {"HSE06": 0.16, "screened hybrid": 0.28, "r²SCAN+rVV10": -0.12, "rev-vdW-DF2": -0.17, "r²SCAN+rVV10 with spin–orbit coupling": -0.15}, "notes_on_the_results": {"caution": ["At the charge -1, r²SCAN+rVV10 has another shape or spin than HSE06, and rev-vdW-DF2 starts from that."]}}], "agreement_of_the_methods": "HSE06, r²SCAN+rVV10 and rev-vdW-DF2 agree on the sign of the formation energy from the elements, and span 0.57 eV, or 35% of the largest. HSE06, screened hybrid, r²SCAN+rVV10 and rev-vdW-DF2 agree on its charge at mid-gap, though a level lies close to there. From the vacuum, the 4 functionals' (+1/0) levels span 0.04 eV, or 3% of HSE06's gap. From the vacuum, the 4 functionals' (0/-1) levels span 0.10 eV, or 6% of HSE06's gap. From the vacuum, the 4 functionals' (-1/-2) levels span 0.03 eV, or 2% of HSE06's gap.", "states": [{"charge": 1, "method": "HSE06", "net_spin_μB": 3, "structure": "One Zn lies 0.08 Å along the normal and 0.49 Å sideways from a site of Mo, with 1 O at 2.02 Å, 5 Te at 2.78, 2.82 (×2) and 2.87 (×2) Å and 2 Mo at 3.10 Å. One O lies 0.94 Å inwards and 0.27 Å sideways from a site of Te, with 1 Zn at 2.02 Å and 2 Mo at 2.02 Å. The two sites are 2.71 Å apart. Of the host's atoms, these have drawn together: Mo–Mo from 3.51 to 3.15 Å. The Zn and the O are 2.02 Å apart.", "largest_moments_μB": ["Mo 0.56", "Mo 0.56", "Mo 0.56", "Mo 0.56", "Mo 0.50", "Mo 0.50", "Mo 0.14"], "Bader_charges_e": ["Zn +0.74", "O -1.15"], "one_electron_levels_in_the_gap_eV": {"HSE06": ["0.56: up, empty, 83% on Te, 13% on Mo", "0.89: up, empty, 74% on Mo, 24% on Te", "1.46 (×2): up, empty, 60% on Mo, 38% on Te", "0.58: down, empty, 83% on Te, 13% on Mo", "0.88: down, empty, 68% on Mo, 29% on Te", "0.99: down, empty, 66% on Mo, 29% on Te", "1.12: down, empty, 70% on Mo, 24% on Te"], "r²SCAN+rVV10 with spin–orbit coupling": ["0.16: empty", "0.20: empty", "0.32: empty", "0.50: empty", "0.58 (×2): empty", "1.04: empty"]}, "charge_correction_eV": 0.63, "nearest_atoms": ["Zn 0.00 -0.90 -0.17", "O 0.00 0.90 0.74", "Mo -1.58 1.76 -0.19", "Mo 1.58 1.76 -0.19", "Te 1.66 -2.44 1.60", "Te -1.66 -2.44 1.60", "Te 1.71 -2.52 -1.72", "Te -1.71 -2.52 -1.72", "Te 0.00 0.90 -2.29", "Te 3.32 0.68 1.66", "Te -3.32 0.68 1.66", "Te -1.70 3.67 1.71", "Te 1.70 3.67 1.71", "Mo -3.56 -1.40 -0.06", "Mo 3.57 -1.40 -0.06", "Mo 1.87 -4.61 -0.02", "Mo -1.86 -4.61 -0.02", "Mo 0.00 4.73 -0.10", "Te -3.44 0.66 -1.84", "Te 3.45 0.66 -1.84"], "next_states_found": [{"higher_by_eV": {"HSE06": 0.11}, "net_spin_μB": 1, "structure": "One Zn lies 1.28 Å along the normal and 0.36 Å sideways from a site of Mo, with 1 O at 1.91 Å and 2 Te at 2.56 Å. From it, that site's other neighbours are 3 Te at 3.55 (×2) and 3.85 Å. One O lies 0.89 Å inwards and 0.18 Å sideways from a site of Te, with 1 Zn at 1.91 Å and 2 Mo at 2.04 Å. The two sites are 2.71 Å apart. The Zn and the O are 1.91 Å apart. Its moments are opposed (a broken-symmetry state), so this isn't a true gap between multiplets."}]}, {"charge": 0, "method": "HSE06", "net_spin_μB": 4, "structure": "One Zn lies 0.35 Å sideways from a site of Mo, with 1 O at 2.04 Å, 5 Te at 2.83 (×2), 2.84 (×2) and 2.93 Å and 2 Mo at 3.19 Å. One O lies 0.96 Å inwards and 0.21 Å sideways from a site of Te, with 2 Mo at 2.01 Å and 1 Zn at 2.04 Å. The two sites are 2.71 Å apart. Of the host's atoms, these have drawn together: Mo–Mo from 3.51 to 3.14 Å. The Zn and the O are 2.05 Å apart.", "largest_moments_μB": ["Mo 0.58", "Mo 0.58", "Mo 0.52", "Mo 0.51", "Mo 0.51", "Mo 0.51", "Te 0.23"], "Bader_charges_e": ["Zn +0.80", "O -1.15"], "one_electron_levels_in_the_gap_eV": {"HSE06": ["0.03: up, filled, 71% on Mo, 25% on Te", "0.14: up, filled, 81% on Te, 15% on Mo", "1.02: up, empty, 75% on Mo, 24% on Te", "1.54 (×2): up, empty, 60% on Mo, 38% on Te", "0.04: down, filled, 66% on Te, 28% on Mo", "0.89: down, empty, 82% on Te, 14% on Mo", "0.97: down, empty, 68% on Mo, 29% on Te", "1.20 (×2): down, empty, 68% on Mo, 28% on Te"], "r²SCAN+rVV10 with spin–orbit coupling": ["0.04 (×2): filled", "0.44: empty", "0.49: empty", "0.65 (×2): empty", "0.68: empty"]}, "nearest_atoms": ["Zn 0.00 -0.95 -0.05", "O 0.00 0.95 0.72", "Mo 1.57 1.83 -0.18", "Mo -1.57 1.83 -0.18", "Te -1.74 -2.32 1.69", "Te 1.75 -2.32 1.70", "Te 1.76 -2.37 -1.74", "Te -1.77 -2.38 -1.76", "Te 0.00 0.97 -2.28", "Te 3.33 0.77 1.67", "Te -3.33 0.77 1.66", "Te -1.70 3.75 1.71", "Te 1.70 3.75 1.71", "Mo -3.59 -1.31 -0.04", "Mo 3.59 -1.31 -0.04", "Mo 1.85 -4.47 -0.01", "Mo -1.84 -4.47 -0.01", "Mo 0.00 4.82 -0.10"], "next_states_found": [{"higher_by_eV": {"HSE06": 0.02}, "net_spin_μB": 2, "structure": "One Zn lies 0.64 Å along the normal and 0.33 Å sideways from a site of Mo, with 1 O at 1.98 Å, 3 Te at 2.65 (×2) and 2.80 Å and 1 Mo at 3.26 Å. From it, that site's other neighbours are 2 Te at 3.30 and 3.56 Å. One O lies 0.98 Å inwards and 0.19 Å sideways from a site of Te, with 1 Zn at 1.98 Å and 2 Mo at 2.01 and 2.03 Å. The two sites are 2.71 Å apart. Of the host's atoms, these have drawn together: Mo–Mo from 3.51 to 3.13 Å. The sheet bends by 0.2 Å across the cell. The Zn and the O are 1.97 Å apart. Its moments are opposed (a broken-symmetry state), so this isn't a true gap between multiplets."}, {"higher_by_eV": {"HSE06": 0.03}, "net_spin_μB": 2, "structure": "One Zn lies 0.35 Å sideways from a site of Mo, with 1 O at 2.05 Å, 5 Te at 2.82 (×3), 2.84 and 2.94 Å and 2 Mo at 3.20 Å. One O lies 0.97 Å inwards and 0.21 Å sideways from a site of Te, with 2 Mo at 2.01 Å and 1 Zn at 2.05 Å. The two sites are 2.71 Å apart. Of the host's atoms, these have drawn together: Mo–Mo from 3.51 to 3.13 Å. The Zn and the O are 2.05 Å apart. Its moments are opposed (a broken-symmetry state), so this isn't a true gap between multiplets."}]}, {"charge": -1, "method": "HSE06", "net_spin_μB": 3, "structure": "One Zn lies 0.38 Å sideways from a site of Mo, with 1 O at 2.03 Å, 5 Te at 2.80 (×2), 2.82, 2.86 and 2.96 Å and 2 Mo at 3.14 and 3.24 Å. One O lies 0.98 Å inwards and 0.24 Å sideways from a site of Te, with 2 Mo at 2.00 and 2.02 Å and 1 Zn at 2.03 Å. The two sites are 2.71 Å apart. Of the host's atoms, these have drawn together: Mo–Mo from 3.51 to 3.13 Å. The Zn and the O are 2.03 Å apart.", "largest_moments_μB": ["Mo 0.67", "Mo 0.67", "Mo -0.65", "Mo 0.65", "Mo 0.62", "Mo 0.27", "Te 0.25"], "Bader_charges_e": ["Zn +0.79", "O -1.15"], "one_electron_levels_in_the_gap_eV": {"HSE06": ["0.05: up, filled, 71% on Mo, 23% on Te", "0.19: up, filled, 56% on Mo, 41% on Te", "0.23: up, filled, 72% on Te, 23% on Mo", "1.19: up, empty, 69% on Mo, 29% on Te", "1.54: up, empty, 64% on Mo, 32% on Te", "0.02: down, filled, 56% on Te, 40% on Mo", "0.20: down, filled, 60% on Mo, 38% on Te", "1.00: down, empty, 82% on Te, 14% on Mo", "1.16: down, empty, 67% on Mo, 28% on Te", "1.34: down, empty, 66% on Mo, 31% on Te"], "r²SCAN+rVV10 with spin–orbit coupling": ["0.01: filled", "0.04: filled", "0.08: filled", "0.18 (×2): filled", "0.56: empty", "0.74 (×2): empty", "0.79: empty"]}, "charge_correction_eV": 0.65, "nearest_atoms": ["Zn -0.05 -0.94 -0.06", "O 0.05 0.94 0.69", "Mo 1.59 1.86 -0.20", "Mo -1.54 1.82 -0.20", "Te 1.75 -2.33 1.69", "Te 1.74 -2.36 -1.71", "Te -1.70 -2.36 1.70", "Te -1.73 -2.42 -1.77", "Te 0.05 0.99 -2.31", "Te 3.34 0.75 1.64", "Te -3.29 0.74 1.65", "Te -1.67 3.73 1.69", "Te 1.73 3.75 1.71", "Mo -3.53 -1.35 -0.05", "Mo 3.64 -1.37 -0.04", "Mo 1.85 -4.49 0.01", "Mo -1.81 -4.50 0.00", "Mo 0.04 4.81 -0.11", "Te -3.42 0.71 -1.83"], "next_states_found": [{"higher_by_eV": {"HSE06": 0.03}, "net_spin_μB": 3, "structure": "One Zn lies 0.70 Å along the normal and 0.35 Å sideways from a site of Mo, with 1 O at 1.98 Å, 3 Te at 2.63, 2.65 and 2.73 Å and 1 Mo at 3.29 Å. From it, that site's other neighbours are 2 Te at 3.55 and 3.58 Å. One O lies 0.98 Å inwards and 0.20 Å sideways from a site of Te, with 1 Zn at 1.98 Å and 2 Mo at 1.99 and 2.03 Å. The two sites are 2.71 Å apart. Of the host's atoms, these have drawn together: Mo–Mo from 3.51 to 3.11 Å. The sheet bends by 0.2 Å across the cell. The Zn and the O are 1.99 Å apart."}, {"higher_by_eV": {"HSE06": 0.04}, "net_spin_μB": 1, "structure": "One Zn lies 0.70 Å along the normal and 0.36 Å sideways from a site of Mo, with 1 O at 1.98 Å, 3 Te at 2.63, 2.65 and 2.72 Å and 1 Mo at 3.29 Å. From it, that site's other neighbours are 2 Te at 3.56 and 3.60 Å. One O lies 0.98 Å inwards and 0.21 Å sideways from a site of Te, with 1 Zn at 1.98 Å and 2 Mo at 2.00 and 2.02 Å. The two sites are 2.70 Å apart. Of the host's atoms, these have drawn together: Mo–Mo from 3.51 to 3.11 Å. The sheet bends by 0.2 Å across the cell. The Zn and the O are 1.97 Å apart. Its moments are opposed (a broken-symmetry state), so this isn't a true gap between multiplets."}]}, {"charge": -2, "method": "HSE06", "net_spin_μB": 0, "structure": "One Zn lies 0.71 Å along the normal and 0.34 Å sideways from a site of Mo, with 1 O at 1.99 Å and 3 Te at 2.63, 2.65 and 2.71 Å. From it, that site's other neighbours are 2 Te at 3.48 and 3.63 Å. One O lies 1.01 Å inwards and 0.21 Å sideways from a site of Te, with 1 Zn at 1.99 Å and 2 Mo at 2.00 Å. The two sites are 2.71 Å apart. Of the host's atoms, these have drawn together: Mo–Mo from 3.51 to 3.09 Å. The sheet bends by 0.2 Å across the cell. The Zn and the O are 1.99 Å apart.", "largest_moments_μB": ["Mo -0.82", "Mo 0.80", "Mo -0.65", "Mo -0.64", "Mo 0.57", "Mo 0.49", "Te 0.35"], "Bader_charges_e": ["Zn +0.80", "O -1.16"], "one_electron_levels_in_the_gap_eV": {"HSE06": ["0.05: up, filled, 52% on Te, 45% on Mo", "0.13: up, filled, 56% on Mo, 41% on Te", "0.16: up, filled, 57% on Te, 39% on Mo", "0.33: up, filled, 53% on Mo, 43% on Te", "1.10: up, empty, 61% on Mo, 32% on Te, 6% on O", "0.11: down, filled, 67% on Mo, 30% on Te", "0.26: down, filled, 52% on Mo, 44% on Te", "0.32: down, filled, 55% on Te, 39% on Mo, 6% on Zn", "1.23: down, empty, 54% on Te, 44% on Mo"], "r²SCAN+rVV10 with spin–orbit coupling": ["0.09 (×2): filled", "0.14: filled", "0.20: filled", "0.28 (×2): filled", "0.69: empty", "0.77: empty"]}, "charge_correction_eV": 2.63, "nearest_atoms": ["Zn 0.10 -0.99 0.71", "O -0.10 0.99 0.71", "Mo 1.44 1.91 -0.17", "Mo -1.66 1.86 -0.21", "Te 1.38 -2.14 -1.40", "Te -1.94 -2.27 1.75", "Te 1.87 -2.37 2.11", "Te -1.94 -2.35 -1.75", "Te -0.08 1.05 -2.29", "Te -3.45 0.78 1.60", "Te 3.20 0.86 1.72", "Te -1.83 3.79 1.67", "Te 1.57 3.83 1.71", "Mo 3.51 -1.30 0.12", "Mo -3.76 -1.32 -0.10", "Mo 1.73 -4.37 0.17", "Mo -2.01 -4.40 0.03", "Mo -0.12 4.89 -0.12"], "next_states_found": [{"higher_by_eV": {"HSE06": 0.03}, "net_spin_μB": 2, "structure": "One Zn lies 0.71 Å along the normal and 0.36 Å sideways from a site of Mo, with 1 O at 1.99 Å, 3 Te at 2.63, 2.65 and 2.71 Å and 1 Mo at 3.29 Å. From it, that site's other neighbours are 2 Te at 3.57 and 3.59 Å. One O lies 0.99 Å inwards and 0.20 Å sideways from a site of Te, with 1 Zn at 1.99 Å and 2 Mo at 1.99 and 2.01 Å. The two sites are 2.71 Å apart. Of the host's atoms, these have drawn together: Mo–Mo from 3.51 to 3.10 Å. The sheet bends by 0.2 Å across the cell. The Zn and the O are 1.99 Å apart. Its moments are opposed (a broken-symmetry state), so this isn't a true gap between multiplets."}, {"higher_by_eV": {"HSE06": 0.08}, "net_spin_μB": 4, "structure": "One Zn lies 0.69 Å along the normal and 0.37 Å sideways from a site of Mo, with 1 O at 1.99 Å, 3 Te at 2.63, 2.66 and 2.72 Å and 1 Mo at 3.30 Å. From it, that site's other neighbours are 2 Te at 3.58 Å. One O lies 0.99 Å inwards and 0.22 Å sideways from a site of Te, with 1 Zn at 1.99 Å and 2 Mo at 2.00 and 2.02 Å. The two sites are 2.71 Å apart. Of the host's atoms, these have drawn together: Mo–Mo from 3.51 to 3.08 Å. The sheet bends by 0.2 Å across the cell. The Zn and the O are 1.99 Å apart."}]}], "lowest_neutral_shapes_of_the_search": [{"method": "r²SCAN+rVV10, roughly, in the small cell", "above_the_lowest_eV": 0.0, "net_spin_μB": 2, "structure": "One Zn lies 0.54 Å along the normal and 0.42 Å sideways from a site of Mo, with 1 O at 1.98 Å, 3 Te at 2.66 (×2) and 2.77 Å and 1 Mo at 3.18 Å. From it, that site's other neighbours are 2 Te at 3.36 and 3.41 Å. One O lies 0.95 Å inwards and 0.20 Å sideways from a site of Te, with 1 Zn at 1.98 Å and 2 Mo at 2.03 Å. The two sites are 2.72 Å apart. Of the host's atoms, these have drawn together: Mo–Mo from 3.54 to 3.15 Å. The Zn and the O are 1.98 Å apart."}, {"method": "r²SCAN+rVV10, roughly, in the small cell", "above_the_lowest_eV": 0.0, "net_spin_μB": 2, "structure": "One Zn lies 0.75 Å along the normal and 0.44 Å sideways from a site of Mo, with 1 O at 1.96 Å, 3 Te at 2.62 (×2) and 2.85 Å and 1 Mo at 3.22 Å. From it, that site's other neighbours are 2 Te at 3.41 and 3.70 Å. One O lies 0.87 Å inwards and 0.24 Å sideways from a site of Te, with 1 Zn at 1.96 Å and 2 Mo at 2.02 and 2.06 Å. The two sites are 2.72 Å apart. Of the host's atoms, these have drawn together: Mo–Mo from 3.54 to 3.17 Å. The Zn and the O are 1.96 Å apart."}, {"method": "r²SCAN+rVV10, roughly, in the small cell", "above_the_lowest_eV": 0.0, "net_spin_μB": 4, "structure": "One Zn lies 0.19 Å along the normal and 0.31 Å sideways from a site of Mo, with 1 O at 2.02 Å, 5 Te at 2.72, 2.80, 2.83, 2.86 and 3.12 Å and 2 Mo at 3.22 and 3.31 Å. One O lies 0.96 Å inwards and 0.18 Å sideways from a site of Te, with 1 Zn at 2.02 Å and 2 Mo at 2.02 and 2.04 Å. The two sites are 2.71 Å apart. Of the host's atoms, these have drawn together: Mo–Mo from 3.54 to 3.15 Å. The Zn and the O are 2.02 Å apart."}, {"method": "r²SCAN+rVV10, roughly, in the small cell", "above_the_lowest_eV": 0.1, "net_spin_μB": 0, "structure": "One Zn lies 1.01 Å along the normal and 0.40 Å sideways from a site of Mo, with 1 O at 1.92 Å, 2 Te at 2.56 and 2.61 Å and 1 Mo at 3.31 Å. From it, that site's other neighbours are 3 Te at 3.15, 3.54 and 3.75 Å. One O lies 0.86 Å inwards and 0.25 Å sideways from a site of Te, with 1 Zn at 1.92 Å and 2 Mo at 2.01 and 2.08 Å. The two sites are 2.71 Å apart. The Zn and the O are 1.93 Å apart."}], "run_times": ["r²SCAN+rVV10 single point in our DFT code (36 atoms): 14 s on 4 vCPUs (AMD EPYC).", "r²SCAN+rVV10 rough relaxations of the search, up to eight in turn, in our DFT code, 24 runs (36 atoms): 89 to 1,758 s each on 4 vCPUs (AMD EPYC 9755).", "relaxations with a learned potential, and not DFT (36 atoms): 6 s on one shared H100.", "r²SCAN+rVV10 single point in our DFT code, 7 runs (108 atoms): 46 to 398 s each on 16 vCPUs (AMD EPYC, AMD EPYC 9755).", "r²SCAN+rVV10 relaxation in our DFT code, 20 runs (108 atoms): 291 to 1,562 s each on 16 vCPUs (AMD EPYC 9755).", "HSE06 single point in our DFT code (108 atoms): 408 s on 16 vCPUs (AMD EPYC).", "HSE06 relaxation in our DFT code, 21 runs (108 atoms): 19 to 66 s each on one H100.", "HSE06 search for a lower electronic state in our DFT code, 9 runs (108 atoms): 85 to 392 s each on one H100.", "r²SCAN+rVV10 search for a lower electronic state in our DFT code, 8 runs (108 atoms): 1,000 to 1,507 s each on 16 vCPUs (AMD EPYC 9755).", "r²SCAN+rVV10 search for a lower electronic state in our DFT code, in which at least one calculation stopped for want of memory, 3 runs (108 atoms): 552 to 4,389 s each on 16 vCPUs (AMD EPYC 9755).", "r²SCAN+rVV10 search for a lower electronic state in our DFT code, 3 runs (108 atoms): 37 to 114 s each on one H100.", "screened hybrid single point in our DFT code (108 atoms): 43 s on one H200.", "screened hybrid single point with a search for a lower electronic state in our DFT code, 5 runs (108 atoms): 188 to 217 s each on one H100.", "rev-vdW-DF2 single point in our DFT code (108 atoms): 52 s on 16 vCPUs (AMD EPYC).", "rev-vdW-DF2 relaxation with a search for a lower electronic state in our DFT code, 5 runs (108 atoms): 705 to 1,387 s each on 16 vCPUs (AMD EPYC 9755).", "r²SCAN+rVV10 spin–orbit single point in our DFT code (108 atoms): 17 s on one H100.", "r²SCAN+rVV10 spin–orbit single point with a search for a lower electronic state in our DFT code, 5 runs (108 atoms): 73 to 103 s each on one H100."]}